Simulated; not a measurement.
{"formula": "Cu2MgO4", "space_group": "I4_1/a", "property": "quasiparticle band gap", "method": {"name": "G₀W₀ from r²SCAN with the DFT code's correction for the incomplete basis, without phonons or spin–orbit coupling, but for the values that name the coupling", "program": "The DFT code, with the basis correction from", "known_error": "In our tests on 40 compounds of Cu, G₀W₀ from r²SCAN with the basis correction and the self-energy's diagonal alone missed 26 measured band gaps by 0.3 eV on average (by 14% in the median) and by 0.8 at worst, and was too wide in 6 and too narrow in 20. It lay from 0.19 eV below to 0.78 eV above the 14 measured optical gaps, which excitons can lower, and differed from them by 7% in the median. Spin–orbit coupling was included in those tests."}, "notes": ["For the gap with spin–orbit coupling, each band edge is moved as the coupling moves it in r²SCAN.", "Coordinates of k are in the reciprocal axes of the conventional cell."], "caution": "The crystal's structure or ground state is in some doubt; see the notes after the results.", "values": {"band_gap_eV": 1.6, "gap_type": "indirect", "valence_top_at": "near k = (0.16, 0.48, 0)", "conduction_bottom_at": "Γ", "least_direct_gap_eV": 1.69, "least_direct_gap_at": "Γ", "numerical_error_eV": 0.25, "quasiparticle_weight_at_valence_top": 0.66, "quasiparticle_weight_at_conduction_bottom": 0.67, "gap_between_the_same_states_in_r²SCAN_eV": 0.92, "gap_between_the_same_states_with_bare_exchange_eV": 9.6, "band_gap_with_spin_orbit_eV": 1.6, "least_direct_gap_with_spin_orbit_eV": 1.69}, "structure": {"origin_choice": 2, "cell": {"a": 5.368, "c": 9.313}, "sites": [["Cu", "8c", 0, 0, 0], ["Mg", "4b", 0, 0.25, 0.625], ["O", "16f", 0.1569, 0.0468, 0.8272]], "relaxed_in": "r²SCAN", "starting_structure": "a calculated one from the Materials Project"}, "ground_state": {"method": "r²SCAN", "program": "dft", "energy_above_hull_meV_per_atom": 12, "band_gap_eV": 0.92, "magnetic_order": "none"}, "notes_on_the_results": {"notes": ["On 128 k-points, with the screening and the empty bands cut off at 100 eV, G₀W₀'s gap is an unconverged 1.79 eV between the final edge states. Extrapolating the mesh, from 32 and 128 points, changes that by 0.00 eV. The DFT code's own correction for the incomplete basis, taken from two further runs on that finer mesh, one without it and one with it and with the program's own choice of bands and screening cutoff, changes it by −0.19 eV. An edge lies between the mesh's points, where the correction is interpolated. The numerical error is about ±0.25 eV, mostly from the basis. The basis's share of that error isn't measured for this crystal, but is taken as 40% of the correction, and at least 0.25 eV.", "The compact d levels of Cu converge very slowly with the basis in GW, so where they form a band edge, the gap rests on the DFT code's correction for that basis, and may be off by a few tenths of an eV.", "Spin–orbit coupling changes r²SCAN's gap by under 0.02 eV.", "As is usual, this G₀W₀ takes only the self-energy's diagonal, and linearises the quasiparticle equation. The weights Z are from the runs without the basis correction.", "The DFT code gives the quasiparticle levels and their correction for the basis, and our own scripts extrapolate them in k-points and interpolate them onto a denser mesh of k-points.", "The remaining notes are on the crystal's structure and ground state.", "The crystal's relaxation moved far from the starting structure."]}, "run_times": {"this_property": ["G₀W₀@r²SCAN quasiparticle energies with their ground state (14 atoms, 32 k-points, 377 bands, 100 eV screening cutoff): 23 s on 4 vCPUs (AMD EPYC).", "G₀W₀@r²SCAN quasiparticle energies with their ground state (14 atoms, 128 k-points, 377 bands, 100 eV screening cutoff): 39 s on 16 vCPUs (AMD EPYC).", "r²SCAN single point with band energies, 2 runs (14 atoms, 6×6×6 k-mesh): 12 s (bands at 1 k-point) and 13 s (bands at 18 k-points) on 4 vCPUs (AMD EPYC).", "G₀W₀@r²SCAN quasiparticle energies without the basis correction, with their ground state (14 atoms, 128 k-points, 377 bands, 100 eV screening cutoff): 2.4 min on 4 vCPUs (Intel Xeon).", "G₀W₀@r²SCAN quasiparticle energies with the basis correction, with their ground state (14 atoms, 128 k-points, 280 bands, 100 eV screening cutoff): 3.9 min on 4 vCPUs (Intel Xeon).", "r²SCAN+SOC single point with band energies (14 atoms, 5×5×5 k-mesh, with a search for the band edges over many further k-points): 12 s on 16 vCPUs (AMD EPYC).", "Together these used 42 vCPU-minutes."]}}